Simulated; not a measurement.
{"formula": "NaAuH3", "space_group": "P-1", "property": "effective masses", "method": {"name": "r²SCAN+rVV10 without spin–orbit coupling or phonons, as the bare bands' conductivity masses, averaged over each edge's carriers at 300 K", "program": "The DFT code and BoltzTraP2 26.3.1", "known_error": "In our tests against HSE06 with spin–orbit coupling, r²SCAN's mean masses were 8% off for the electrons of 12 semiconductors and 13% off for the holes of nine, which were mostly too light."}, "notes": ["A carrier's mass is the harmonic mean over directions.", "The distance to the next band is the least at one k-point, among the states within 0.1 eV of the edge.", "Spin–orbit coupling on its heavy atoms can change the masses markedly.", "Coordinates of k are in the reciprocal axes of the conventional cell.", "The remaining notes are on the crystal's structure and ground state.", "The gap in r²SCAN+rVV10 is typically 20 to 30% too narrow, by our tests.", "With spin–orbit coupling a gap in r²SCAN+rVV10 is usually too narrow, so it needn't be nearer the real one than the gap without."], "caution": "The crystal's structure or ground state is in some doubt; see the notes after the results.", "structure": {"cell": {"a": 3.547, "b": 5.293, "c": 7.266, "alpha": 74.37, "beta": 86.2, "gamma": 91.03}, "sites": [["Na", "2i", 0.2258, 0.3298, 0.2319], ["Au", "2i", 0.2734, 0.1502, 0.8156], ["H", "2i", 0.0367, 0.4443, 0.5406], ["H", "2i", 0.2584, 0.3945, 0.9136], ["H", "2i", 0.2917, 0.9311, 0.6927]], "relaxed_in": "r²SCAN+rVV10", "starting_structure": "a calculated one from the Alexandria database"}, "values": {"electron_mass_mₑ": 0.38, "electron_masses_by_direction_mₑ": {"at 8° from the normal to the bc plane": 0.21, "at 8° from [01−1]": 0.44, "at 21° from [011]": 1.3}, "electron_density_of_states_mass_mₑ": 0.91, "effective_density_of_conduction_states_at_300_K_per_cm3": 2.2e+19, "conduction_bottom_at": "near k = (0.47, −0.18, 0.34)", "distance_to_the_next_conduction_band_eV": 0.41, "hole_mass_mₑ": 0.62, "hole_masses_by_direction_mₑ": {"at 30° from a": 0.28, "at 11° from [11−1]": 0.9, "at 14° from [011]": 9.6}, "hole_density_of_states_mass_mₑ": 2.6, "effective_density_of_valence_states_at_300_K_per_cm3": 1e+20, "valence_top_at": "near k = (0.4, −0.34, 0)", "distance_to_the_next_valence_band_eV": 0.36}, "ground_state": {"method": "r²SCAN+rVV10", "program": "dft", "energy_above_hull_meV_per_atom": 38, "magnetic_order": "none"}, "notes_on_the_results": {"notes": ["The remaining notes are on the crystal's structure and ground state.", "The crystal's strongest bonds, judged by their lengths, formed layers before its relaxation, and now form a three-dimensional network."]}, "run_times": {"this_property": ["r²SCAN+rVV10 single point with band energies, 5 runs (10 atoms, 80 k-points): from 5 s (bands at 274 k-points) to 14 s (bands at 320 k-points) on 16 vCPUs, summing to 45 s.", "r²SCAN+rVV10 single point with band energies (10 atoms, 80 k-points, bands at 2 k-points): 13 s on 4 vCPUs (Intel Xeon).", "BoltzTraP2, band interpolation and Boltzmann transport (10 atoms, 4 bands, 698 irreducible k-points): 15 s on 4 vCPUs (AMD EPYC).", "Together these used 14 vCPU-minutes."]}}